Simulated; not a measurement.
{"material": "A free film of anatase (I4₁/amd) TiO2 with (101) faces, 4 layers of cations thick, in a 2×1 cell, at its crystal's own lattice, with 2 × (O added as a peroxide) on each face of the cell", "series": ["A free film of anatase (I4₁/amd) TiO2 with (101) faces, 4 layers of cations thick, in a 2×1 cell, at its crystal's own lattice, with both faces ended alike. What changes is the ending."], "method": "Plane-wave PAW DFT in VASP 6.6.1, with static nuclei and a 600 eV cutoff, on a neutral periodic film of Ti16O36 with 14 Å of vacuum and a dipole correction. It was cut from the crystal's r²SCAN+rVV10 structure (indexed on a cell of 3.775, 3.775 and 9.530 Å at 90.0°, 90.0° and 90.0°), with a face of 7.549 × 5.462 Å at 69.8°. Energies are on a 1×3 k-mesh that is shifted off Γ. Levels are on a 2×2 one with Γ, which can miss a band's edge, and so are HSE06's energies, as differences from r²SCAN+rVV10's. One-shot HSE06 is HSE06's energy and levels on r²SCAN+rVV10's orbitals, without self-consistency. There is no vibrational energy, substrate or electrode. The learned potential PET-MAD, with an electrostatic term of ours, relaxed 553 arrangements of a face on 2 cuts of the crystal, with the inside held, and then 60 whole films. With its steps, r²SCAN+rVV10 relaxed 3 structures, and this is the lowest that keeps the phase. The others ended +0.06 and +0.06 eV from it. No larger cell was searched, and no other phase unless the film fell into it. Its cations were cut only as they can be in the face's smallest cell. Every atom was free, with no symmetry. The other functionals' values are single points on that structure and on its crystal's. By our own marks, a film keeps its phase if at most a twentieth of its middle layers' bonds break, as few are new, and as vectors they lie within 0.35 Å of the crystal's on average. A bond that moves by over 1.2 Å counts as broken.", "known_errors": ["We have no measured energy for this sort of ending.", "The crystals' ionisation energies in HSE06, one-shot or self-consistent, against 9 from photoemission on oxides and GaN: 7% off on average (our mark is 10%), and 3 are too large in size; the changes between them are 71% off (mark 50%), and 24 of 27 go the right way. This missed our marks.", "A search with twice the effort, from another seed, found a lower form, by over 0.02 J/m², in 3 of 34 films with an ending or moved ions that keep their phase. The largest gain was 0.09 J/m², or 8% of their mean surface energy.", "The records give the forms so found, but a film with no such start may have missed as much.", "In PBEsol, Quantum ESPRESSO's energies for each area differ from VASP's by 1.1% on average, in 82 of our bare films.", "On average over the 83 of our bare TiO2 films that had both, one-shot HSE06 differs from self-consistent HSE06 by 1.2% in the energy for each area, -0.04 eV (-0.4%) in the ionisation energy and +0.40 eV (+10.1%) in the gap.", "All these functionals put the anatase, brookite and α-PbO₂-type crystals under rutile, but calorimetry has the first two 27 and 7 meV per cation over it (Ranade et al., 2002), so comparisons of TiO2's phases are biased against rutile."], "thickness_at_the_crystal's_density_nm": 1.4, "r²SCAN+rVV10_phase": "Of the 60 bonds that its middle has as cut, it has broken 0, and it has made 0 new. As vectors they lie 0.10 Å from the crystal's. The coordination there is 5.9. So it keeps its phase.", "energies": {"about": "The film's energy over that of its crystal and the gases, for the area of its two faces, so it's their mean. The cell takes up 2 O2, as free molecules at 0 K.", "surface_energy_J_per_m2": {"r²SCAN+rVV10": 1.371, "r²SCAN": 1.291, "PBEsol": 0.995, "LDA": 0.893, "one-shot HSE06": 1.382, "spread_as_percent_of_the_main_value": 36}, "the_compound's_usual_phase": "rutile (P4₂/mnm)", "the_film's_energy_over_that_phase's_crystal_and_the_gases_meV_per_cation": {"r²SCAN+rVV10": 409.5, "r²SCAN": 347.2, "PBEsol": 237.0, "LDA": 233.7, "one-shot HSE06": 326.5}, "its_own_crystal's_part_of_that_meV_per_cation": {"r²SCAN+rVV10": -4.3, "r²SCAN": -42.5, "PBEsol": -63.4, "LDA": -35.8, "one-shot HSE06": -90.5}, "coverage": "5.17 × (O added as a peroxide) per nm²", "energy_of_the_change_from_the_bare_film_eV": {"for": "each (O added as a peroxide)", "r²SCAN+rVV10": 0.636, "r²SCAN": 0.754, "PBEsol": 0.496, "LDA": 0.134, "one-shot HSE06": 0.973, "methods_agree_on_the_sign": "yes"}}, "r²SCAN+rVV10_stress": {"about": "The film's stress beyond its crystal's, as the mean of its two faces. It's positive where a face would shrink, and x is along the cell's first axis.", "surface_stress_N_per_m": {"xx": 0.37, "yy": -0.53, "xy": 0.0}}, "levels_eV": {"the_top's_vacuum_over_the_bottom's": {"r²SCAN+rVV10": -0.01, "r²SCAN": -0.01, "PBEsol": -0.01, "LDA": -0.01}, "about_the_edges": "Against the vacuum beside each face. The film's own edges are its last filled and first empty levels, wherever in the film they lie. The crystal's edges are those of the bulk, placed by the mean potential at the middle layers' cations, so they leave out surface states and confinement.", "the_film's_own_edges": {"r²SCAN+rVV10": {"top": {"ionisation_energy": 7.32, "electron_affinity": 4.81}, "bottom": {"ionisation_energy": 7.33, "electron_affinity": 4.82}, "gap": 2.51}, "one-shot HSE06": {"top": {"ionisation_energy": 8.1, "electron_affinity": 3.97}, "bottom": {"ionisation_energy": 8.11, "electron_affinity": 3.98}, "gap": 4.13}}, "the_crystal's_edges": {"r²SCAN+rVV10": {"top": {"ionisation_energy": 7.68, "electron_affinity": 5.13}, "bottom": {"ionisation_energy": 7.69, "electron_affinity": 5.14}, "gap": 2.54}, "one-shot HSE06": {"top": {"ionisation_energy": 8.37, "electron_affinity": 4.31}, "bottom": {"ionisation_energy": 8.38, "electron_affinity": 4.32}, "gap": 4.06}}, "change_in_the_crystal's_ionisation_energy_from_the_bare_film_as_the_faces'_mean": {"r²SCAN+rVV10": -0.06, "one-shot HSE06": -0.07, "methods_agree_on_the_sign": "yes"}}, "r²SCAN+rVV10_structure": {"about": "Coordinations are Hoppe's effective ones, with their weighted bond lengths. An anion's charge is Bader's, with its hydrogens'. A face's anions are those down to 1.2 Å under its outer layer of cations.", "space_group_within_0.05_A": "C2/m", "its_cut_leaves_two_like_faces": true, "the_crystal": {"coordination": 6.0, "bond_A": 1.945, "bader_charge_e": 2.36, "anions": ["8 O on 3 cations at 1.95 Å, -1.18 e"]}, "layers_of_cations_from_the_top": {"coordination": [6.2, 5.9, 5.9, 6.2], "bond_A": [1.966, 1.943, 1.943, 1.966], "bader_charge_e": [2.28, 2.36, 2.36, 2.28]}, "spacings_between_them_A": [3.501, 3.495, 3.501], "their_changes_from_the_crystal's_percent": [-0.2, -0.4, -0.2], "each_face's_anions_and_any_foreign_ones_inside": {"top": ["6 O on 3 cations at 1.96 Å, -1.16 e", "4 O of a peroxide on 2 cations at 2.02 Å, -0.55 e"], "bottom": ["6 O on 3 cations at 1.96 Å, -1.16 e", "4 O of a peroxide on 2 cations at 2.02 Å, -0.55 e"]}, "cell_A": [[7.549, 0.0, 0.0], [1.887, 5.125, 0.0], [0.0, 0.0, 26.9]], "fractional_positions": {"O": "0.9399 0.8634 0.7389; 0.4399 0.8634 0.7389; 0.1302 0.8634 0.7389; 0.6302 0.8634 0.7389; 0.8973 0.4140 0.7180; 0.3973 0.4140 0.7180; 0.7026 0.1930 0.6772; 0.2026 0.1930 0.6772; 0.0710 0.7184 0.6508; 0.5710 0.7184 0.6508; 0.4633 0.1493 0.6092; 0.9633 0.1493 0.6092; 0.8189 0.7260 0.5755; 0.3189 0.7260 0.5755; 0.6413 0.4362 0.5547; 0.1413 0.4362 0.5547; 0.4977 0.0099 0.5210; 0.9977 0.0099 0.5210; 0.3905 0.4382 0.4790; 0.8905 0.4382 0.4790; 0.7469 0.0118 0.4453; 0.2469 0.0118 0.4453; 0.0693 0.7221 0.4245; 0.5693 0.7221 0.4245; 0.9249 0.2988 0.3909; 0.4249 0.2988 0.3909; 0.8172 0.7297 0.3492; 0.3172 0.7297 0.3492; 0.1855 0.2551 0.3228; 0.6855 0.2552 0.3228; 0.4907 0.0342 0.2820; 0.9907 0.0342 0.2820; 0.7578 0.5849 0.2611; 0.2578 0.5849 0.2611; 0.9481 0.5846 0.2611; 0.4481 0.5846 0.2611", "Ti": "0.1171 0.5347 0.7068; 0.6171 0.5347 0.7068; 0.9786 0.0891 0.6835; 0.4786 0.0891 0.6835; 0.0495 0.8036 0.5784; 0.5495 0.8036 0.5784; 0.4100 0.3615 0.5515; 0.9100 0.3615 0.5515; 0.4782 0.0865 0.4485; 0.9782 0.0865 0.4485; 0.3388 0.6444 0.4216; 0.8388 0.6444 0.4216; 0.4094 0.3590 0.3166; 0.9094 0.3590 0.3166; 0.7710 0.9135 0.2932; 0.2710 0.9135 0.2932"}}, "notes_on_the_results": {"doubts": ["A triplet of the film was tried, and didn't converge."]}, "run_times": ["a crystal's r²SCAN+rVV10 relaxation in VASP, with steps from PET-MAD, 2 runs (6 atoms): 218 to 370 s each on 8 vCPUs (AMD EPYC, Intel Xeon).", "a search of the faces with the learned potential PET-MAD, 7 runs (24 to 52 atoms): 86 to 343 s each on 16 vCPUs (AMD EPYC, Intel Xeon).", "a film's r²SCAN+rVV10 relaxation in VASP, with steps from PET-MAD, 4 runs (24 to 52 atoms): 481 to 1,307 s each on 16 vCPUs (AMD EPYC, Intel Xeon).", "relaxations with the learned potential PET-MAD, 3 runs (24 to 52 atoms): 19 to 27 s each on 8 vCPUs (AMD EPYC).", "a film's single points in VASP, in r²SCAN+rVV10, r²SCAN, PBEsol and the LDA, with Bader's charges by critic2, 2 runs (24 to 52 atoms): 494 to 1,174 s each on 16 vCPUs (AMD EPYC, Intel Xeon).", "a film's single point in VASP, as a triplet, with no result: 5,124 s on 16 vCPUs (AMD EPYC).", "a film's one-shot HSE06 single point in VASP, after one in r²SCAN+rVV10, 2 runs (24 to 52 atoms): 247 to 959 s each on 16 vCPUs (AMD EPYC).", "a crystal's single points in VASP, in r²SCAN+rVV10, r²SCAN, PBEsol and the LDA, with Bader's charges by critic2, 4 runs (6 to 12 atoms): 102 to 302 s each on 8 vCPUs (AMD EPYC, Intel Xeon).", "a crystal's one-shot HSE06 single point in VASP, after one in r²SCAN+rVV10, 4 runs (6 to 12 atoms): 72 to 351 s each on 8 vCPUs (AMD EPYC, Intel Xeon).", "a film's HSE06 single point in VASP, after one in r²SCAN+rVV10 (24 atoms): 4,934 s on 16 vCPUs (AMD EPYC).", "a crystal's HSE06 single point in VASP, after one in r²SCAN+rVV10 (6 atoms): 1,306 s on 16 vCPUs (AMD EPYC).", "a molecule's r²SCAN+rVV10 relaxation in VASP, with steps from PET-MAD, and its single points in the other functionals (2 atoms): 832 s on 16 vCPUs (AMD EPYC)."]}